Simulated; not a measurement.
{"formula": "Sc3Ni2IrAl3", "space_group": "P-62m", "property": "electric field gradients and quadrupole couplings", "method": {"name": "r²SCAN", "program": "our DFT code", "known_error": "These runs use's own PAW data, which differ from the ground state's."}, "notes": ["The gradients are for atoms at rest. Vzz is the tensor's principal value of largest size. A coupling is the size of eQVzz/h, for the isotope's tabulated quadrupole moment Q (Stone, IAEA, INDC(NDS)-0833, 2021).", "Spin–orbit coupling is left out, which can move the gradients at and beside Ir. In our tests it moved some heavy elements' by next to nothing, and Bi's in Bi₂Se₃ by over half."], "caution": "Some of these results are doubtful; see the notes after them.", "structure": {"cell": {"a": 6.643, "c": 3.872}, "sites": [["Sc", "3f", 0.4162, 0, 0], ["Ni", "2d", "1/3", "2/3", 0.5], ["Ir", "1a", 0, 0, 0], ["Al", "3g", 0.7497, 0, 0.5]], "relaxed_in": "r²SCAN", "starting_structure": "a calculated one from the Open Quantum Materials Database"}, "values": {"sites": {"Sc": {"Vzz_1e21_V_per_m2": 0.81, "asymmetry": 0.84, "isotope": "45Sc", "quadrupole_coupling_size_MHz": 4.32, "highest_NQR_line_MHz": 0.855}, "Ni": {"Vzz_1e21_V_per_m2": 2.8, "asymmetry": 0.0, "isotope": "61Ni", "quadrupole_coupling_size_MHz": 10.9, "highest_NQR_line_MHz": 5.47}, "Ir": {"Vzz_1e21_V_per_m2": 5.46, "asymmetry": 0.0, "Vzz_axis": "along c", "isotope": "191Ir", "quadrupole_coupling_size_MHz": 108, "highest_NQR_line_MHz": 53.8}, "Al": {"Vzz_1e21_V_per_m2": 1.32, "asymmetry": 0.01, "isotope": "27Al", "quadrupole_coupling_size_MHz": 4.69, "highest_NQR_line_MHz": 1.41}}}, "ground_state": {"method": "r²SCAN", "program": "our DFT code", "energy_above_hull_meV_per_atom": 77, "magnetic_order": "none"}, "notes_on_the_results": {"notes": ["At Ir, a coarser mesh of k-points changes the gradient by 8%.", "By Löwdin's projections in our DFT code, Ir's d orbitals hold 8.22 electrons, and dxy + dx²−y² − (dxz + dyz)/2 − dz² is +0.03, with z along the axis of Vzz. These counts move charge from anions to cations, so they compare only between sites with like neighbours, and to about 0.03 electron. A positive imbalance makes Vzz more positive, but uneven p orbitals, which aren't counted, often outweigh it.", "The gradient at Ir is less sure than the known error says.", "The gradient at Ni is less sure than the known error says. In our repeats of gradients over 0.3 × 10²¹ V/m² that passed our other checks, our DFT code's and VASP's sizes differed by over a quarter at 17 of 48 sites of Ni, against 4% of the sites of most other elements.", "At Sc, Ni and Al, a coarser mesh of k-points may change the gradient by up to a quarter, or by 0.04 × 10²¹ V/m² where it is small.", "Where the asymmetry is near 1, Vzz's sign and axis say little."]}, "run_times": {"this_property": ["Our DFT code, r²SCAN single point with electric field gradients (9 atoms, 3,087 k-points): 2.5 min on 4 vCPUs (Intel Xeon).", "Our DFT code, r²SCAN single point with electric field gradients on a coarser k-mesh as a check (9 atoms, 1,700 k-points): 49 s on 4 vCPUs (Intel Xeon).", "Our DFT code, r²SCAN single point (9 atoms, 832 k-points): 24 s on 4 vCPUs (AMD EPYC).", "Together these used 15 vCPU-minutes."]}}